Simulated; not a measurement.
{"formula": "Ag2TaBr8", "space_group": "P2/m", "property": "plasma frequency and Fermi velocity", "method": {"name": "r²SCAN+rVV10", "program": "The DFT code and BoltzTraP2 26.3.1", "known_error": "In our tests on 28 metals, its plasma frequencies missed the measured ones by 13% in the median and were mostly too high, most of all in the magnets Fe and FeSn, at 1.7 and 2.6 times the measured."}, "notes": ["BoltzTraP2 interpolated the bands from 911 irreducible k-points. The sums over the Fermi surface are at 300 K, without spin–orbit coupling. The plasma frequency is Drude's, unscreened. All electrons are taken to have one mean free path λ, which isn't calculated. Correlations that make electrons heavier are left out."], "caution": "Some of these results are doubtful; see the notes after them.", "structure": {"cell": {"a": 6.711, "b": 7.723, "c": 6.829, "beta": 115.76}, "sites": [["Ag", "2i", 0, 0.2877, 0], ["Ta", "1c", 0, 0, 0.5], ["Br", "2m", 0.2226, 0, 0.2713], ["Br", "2n", 0.2836, 0.5, 0.277], ["Br", "4o", 0.2525, 0.2291, 0.7356]], "relaxed_in": "r²SCAN+rVV10", "starting_structure": "a calculated one from the Alexandria database"}, "values": {"plasma_frequency_eV": 1.69, "rms_fermi_velocity_1e5_m_per_s": 4.83, "resistivity_times_mean_free_path_1e-16_ohm_m2": 83.6, "lowest_plasma_frequency_eV": 0.35, "highest_plasma_frequency_eV": 2.86, "resistivity_times_mean_free_path_along_best_axis_1e-16_ohm_m2": 29.2, "resistivity_times_mean_free_path_along_worst_axis_1e-16_ohm_m2": null}, "ground_state": {"method": "r²SCAN+rVV10", "program": "dft", "energy_above_hull_meV_per_atom": 52, "magnetic_order": "none"}, "notes_on_the_results": {"notes": ["The plasma frequency is 2.86 eV along [101], 0.49 along b and 0.35 at 2° from [10−1], with a root mean square of 1.69. On their own k-mesh, these sums have 0.14 states per eV and atom at the Fermi level.", "The resistivity times λ is 29.2 × 10⁻¹⁶ Ω m² along [101], 938 along b and 1700 along [10−1], with a harmonic mean of 83.6. A product of over 999 isn't given as a value, since it is only rough, and the k-mesh's noise can make it far too low.", "Its free electrons move almost only along one direction. Such a metal often opens a gap by a Peierls distortion, which needs a larger cell or less symmetry than the relaxation allows.", "The remaining notes are on the crystal's structure and ground state.", "The crystal's relaxation began in space group P-1 with 11 atoms in the primitive cell, and ended within 0.03 Å of the higher symmetry of space group P2/m.", "The ground state's Fermi level lies about 0.5 eV below a gap of about 0.6 eV, with 1 hole between them for every 11 atoms.", "By the formula's charges, there are holes on its Ag or its anions, which r²SCAN+rVV10 may spread too far. So the real crystal may have moments or a gap, as most other salts with such holes do in our calculations."]}, "run_times": {"this_property": ["r²SCAN+rVV10 single point with band energies, 5 runs (11 atoms, 168 k-points): from 13 s (bands at 320 k-points) to 32 s (bands at 911 k-points) on 16 vCPUs, summing to 2.0 min.", "BoltzTraP2, band interpolation and Boltzmann transport, 3 runs (11 atoms, 2 bands): from 2 s (127 irreducible k-points) to 3 s (911 irreducible k-points) on 4 vCPUs (AMD EPYC), summing to 7 s.", "Together these used 33 vCPU-minutes."]}}